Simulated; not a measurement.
{"formula": "C6H8KN5O2", "space_group": "C2/c", "property": "surface energy and band edges", "of": {"face": "(0 0 1)", "terminations": ["C2H2N2, with C2N at 0.25 Å beneath it as cut", "H, with O at 0.13 Å beneath it as cut"]}, "method": {"name": "r²SCAN+rVV10 on a slab", "program": "dft"}, "notes": ["The cut breaks 2.7 K–O (2.69 Å) and 1.4 K–N (2.87 Å) bonds per nm², besides 2.7 H···N (1.81 to 1.83 Å) hydrogen bonds, for the two new faces together.", "The slab's two sides differ, so its energy and stress are their means, and any pair of numbers is in the order of the terminations.", "The slab is bare and stoichiometric. A learned potential (PET-OMat) chose its cut.", "The remaining notes are on the crystal's structure and ground state.", "The gap in r²SCAN+rVV10 is typically 20 to 30% too narrow, by our tests."], "caution": "Some of these results are doubtful; see the notes after them.", "values": {"mean_surface_energy_J_per_m2": null, "ionisation_energy_eV": null, "electron_affinity_eV": null}, "structure": {"cell": {"a": 12.009, "b": 12.257, "c": 7.041, "beta": 116.21}, "sites": [["K", "4a", 0, 0, 0], ["C", "4e", 0, 0.413, 0.25], ["C", "4e", 0, 0.5316, 0.25], ["C", "8f", 0.101, 0.2415, 0.2762], ["C", "8f", 0.1059, 0.3544, 0.2785], ["O", "8f", 0.1576, 0.0925, 0.8668], ["N", "4e", 0, 0.1845, 0.25], ["N", "8f", 0.0605, 0.3041, 0.7835], ["N", "8f", 0.1015, 0.4062, 0.8061], ["H", "8f", 0.1361, 0.1705, 0.8458], ["H", "8f", 0.1819, 0.1943, 0.2952], ["H", "8f", 0.1898, 0.3958, 0.2974], ["H", "8f", 0.2411, 0.0889, 0.9857]], "relaxed_in": "r²SCAN+rVV10", "starting_structure": "a measured one from the Crystallography Open Database", "slab": {"atoms": 132, "thickness_A": 19.0, "surface_cell": {"a": 8.58, "b": 8.58, "gamma": 88.8}}}, "ground_state": {"method": "r²SCAN+rVV10", "program": "dft", "energy_above_hull_meV_per_atom": 199, "magnetic_order": "none"}, "notes_on_the_results": {"notes": ["As cut, the slab has an electric field inside, from a polar cut or from charge that passes between its sides, and it wasn't relaxed. Another termination of this face needn't have one. Such a field tilts a slab's levels, and makes its energy depend on its thickness. So its figures are unreliable, and none is given as a value.", "The remaining notes are on the crystal's structure and ground state.", "Its volume ends 6% smaller than in the measured structure from which it began. The calculation leaves out thermal and zero-point expansion."], "on_the_method": {"known_error": "None applies, since it gives no value."}}, "run_times": {"this_property": ["The learned potential PET-OMat, first guess at the structure, which DFT may not use (44 atoms): 15 s on 4 vCPUs (AMD EPYC).", "The learned potential PET-OMat, screening and relaxations of candidate slabs, 6 runs: from 7 s (at most 128 atoms) to 12 min (at most 200 atoms, 8 faces) on 16 vCPUs, summing to 34 min.", "r²SCAN+rVV10 single point, 21 runs: from 8 s (44 atoms, 36 k-points) to 8.4 min (264 atoms, 25 k-points, cell with vacuum) on 16 vCPUs (Intel Xeon), summing to 42 min.", "r²SCAN+rVV10 relaxation in a fixed cell, 4 runs (cell with vacuum): from 67 s (132 atoms, 6 k-points, 11 steps) to 5.2 min (264 atoms, 4 k-points, 12 steps) on 16 vCPUs (Intel Xeon), summing to 11 min.", "r²SCAN+rVV10 single point with band energies, 3 runs: from 5 s (44 atoms, 18 k-points, bands at 1 k-point) to 3.8 min (264 atoms, 4 k-points, bands at 12 k-points, cell with vacuum) on 16 vCPUs (Intel Xeon), summing to 5.2 min.", "r²SCAN+rVV10 single point with band energies (44 atoms, 12 k-points, bands at 1 k-point): 9 s on 4 vCPUs (Intel Xeon).", "HSE06 single point with band energies (44 atoms, 12 k-points, bands at 3 k-points): 18 s on 16 vCPUs (Intel Xeon).", "HSE06 single point, 2 runs (2 k-points, cell with vacuum): 46 s (132 atoms) and 2.3 min (176 atoms) on 16 vCPUs (Intel Xeon).", "Together these used 25 vCPU-hours.", "These runs were for 6 cuts of its faces together."]}}